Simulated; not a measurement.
{"formula": "Ca4AgIn3", "space_group": "P4/mmm", "property": "relaxed structure and formation energy", "method": {"name": "r²SCAN", "program": "dft", "known_error": "On alloys and other crystals with few anions or none in our tests, it missed measured formation enthalpies by 0.05 eV per atom and volumes by 1.5% on average. Its competing phases and elements may have used any of our builds. Put on one zero, their energies agreed within 0.13 meV per atom in nine of ten, but about one magnetic run in fifty ended in another state."}, "notes": ["A learned potential took the relaxation's first steps, and DFT finished it. No distortion of lower symmetry was looked for, except any that an order of spins or orbitals brings, so the crystal may be unstable against one.", "The hull is built from a list of measured and predicted phases of these elements, in the same method. Most of those were relaxed by a learned potential and then loosely by DFT, which in a few left the potential's cell as it was.", "In our tests the cohesive energies of 22 transition metals missed by 0.4 eV per atom on average, and a compound carries its elements' errors in proportion.", "The states at the Fermi level are averaged over about 0.1 eV.", "A label such as Ca1 counts that element's sites, in the structure's order.", "The formation energy is relative to fcc Ca, fcc Ag and tetragonal In.", "Our list of phases has no other structure of this formula, so none was compared."], "values": {"formation_energy_eV_per_atom": -0.5, "energy_above_hull_meV_per_atom": 16, "cohesive_energy_eV_per_atom": 2.8, "band_gap_eV": 0.0, "states_at_fermi_level_per_eV_per_atom": 0.48, "unenhanced_sommerfeld_coefficient_mJ_per_K2_per_mol_of_atoms": 1.14, "density_g_per_cm3": 4.63, "volume_Å3_per_atom": 27.48, "magnetic_order": "none", "dimensions_of_bonding": 3, "is_polar": false, "nearest_neighbours_Å": {"Ca–Ag": 3.23, "Ca–In": 3.3}, "neighbours": {"Ca1": "4 Ag at 3.23 Å, 4 In at 3.33 Å and 5 Ca (1 at 3.65 and 4 at 3.76 Å)", "Ca2": "8 In (4 at 3.30 and 4 at 3.32 Å) and 4 Ca at 3.76 Å", "Ag": "8 Ca at 3.23 Å and 4 Ag at 3.76 Å", "In1": "8 Ca at 3.30 Å", "In2": "8 Ca (4 at 3.32 and 4 at 3.33 Å)"}, "shortest_distances_of_other_pairs_Å": {"In–In": 3.76, "Ag–In": 3.83}, "lowest_mixture_of_other_formulas": [{"formula": "CaIn", "space_group": "I4/mmm", "share_of_atoms": 0.75, "formation_energy_eV_per_atom": -0.586, "structure_is_from": "the Materials Project"}, {"formula": "CaAg", "space_group": "Cmcm", "share_of_atoms": 0.25, "formation_energy_eV_per_atom": -0.306, "structure_is_from": "the Materials Project"}], "energy_above_that_mixture_meV_per_atom": 16}, "structure": {"cell": {"a": 3.76, "c": 15.553}, "sites": [["Ca", "2g", 0, 0, 0.1174], ["Ca", "2g", 0, 0, 0.3742], ["Ag", "1c", 0.5, 0.5, 0], ["In", "1d", 0.5, 0.5, 0.5], ["In", "2h", 0.5, 0.5, 0.2464]], "relaxed_in": "r²SCAN", "before_relaxation": {"source": "a calculated one from the Alexandria database", "space_group": "P4/mmm", "cell": {"a": 3.826, "c": 15.305}, "sites": [["Ca", "2g", 0, 0, 0.1188], ["Ca", "2g", 0, 0, 0.3736], ["Ag", "1c", 0.5, 0.5, 0], ["In", "1d", 0.5, 0.5, 0.5], ["In", "2h", 0.5, 0.5, 0.2474]]}}, "notes_on_the_results": {"notes": ["The relaxed crystal is itself among the listed phases, one from Alexandria.", "No lower state came from starting with parallel or opposed spins."]}, "run_times": {"relaxation_and_ground_state": ["The learned potential PET-MAD, first guess at the structure, which DFT may not use (8 atoms): 15 s on 4 vCPUs (AMD EPYC).", "r²SCAN single point, 9 runs: from 9 s (8 atoms, 200 k-points, light settings) to 29 s (16 atoms, 98 k-points, spin-polarised, light settings) on 4 vCPUs (AMD EPYC), summing to 2.5 min.", "r²SCAN single point, 4 runs (16 atoms, spin-polarised, light settings): from 12 s (100 k-points) to 18 s (128 k-points) on 16 vCPUs (AMD EPYC), summing to 55 s.", "r²SCAN relaxation (8 atoms, 196 k-points, 5 steps): 23 s on 4 vCPUs (AMD EPYC).", "r²SCAN single point with band energies (8 atoms, 256 k-points, bands at 123 k-points): 11 s on 16 vCPUs (AMD EPYC).", "Together these used 30 vCPU-minutes."]}}